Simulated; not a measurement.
{"property": "hyperfine couplings of a paramagnetic defect, as ESR and ENDOR would see them", "host": "β-Ga₂O₃", "formula": "Ga2O3", "defect": "Ca on a site of Ga next to Hf on a site of Ga", "symbol": "Ca_Ga–Hf_Ga", "charge": 1, "spin_S": "1/2", "lies_on": "site 2 of Ga's 2 kinds (6 O at a mean 2.00 Å in the crystal) and site 2 of Ga's 2 kinds (6 O at a mean 2.00 Å in the crystal)", "method": "Every coupling is calculated by DFT, and not measured, in the plane-wave PAW program VASP 6.6.1 (a patched build), with the tensors as in Szász, Hornos, Marsman and Gali (Phys. Rev. B 88, 075202). Each is under its method's name: the screened hybrid HSE06; DD-PBE0, an unscreened hybrid with a share of 1/ε∞ = 0.265 of exact exchange (with ε∞ from r²SCAN in our DFT code); the meta-GGA r²SCAN; or the GGA PBEsol. With less exact exchange a trapped carrier tends to spread further. The cell has 170 sites, on r²SCAN's lattice from our DFT code, with the Γ point alone, a cutoff of 405 eV and the PAW files Ca_sv_GW, Ga_d_GW, Hf_sv and O. The starting structure and the spin came from an earlier search over sites, shapes and spins, in r²SCAN and HSE06 in our DFT code. HSE06 relaxed it at that spin, aiming at forces under 0.05 eV/Å. Each method was then made self-consistent at that one structure and spin, from HSE06's orbitals. The contact term includes VASP's perturbative term for the core's polarisation at O, which VASP finds with a GGA's potential in every method. It leaves out the frozen core's polarisation at Ca, Ga and Hf. No quadrupole coupling is given for Hf, as the field gradient there depends too much on the PAW file or on spin–orbit coupling. The calculation is scalar-relativistic, with no spin–orbit coupling, and so has no g shift and no orbital term. It has no vibrations either. Nuclear spins, moments and abundances are from EasySpin's table, after Stone (IAEA INDC(NDS)-0658 and 0650).", "lab_check": "For nuclei other than transition-metal guests' own, the method passed its check against 73 measured couplings of 45 centres: HSE06's median error in a coupling's size was 7%, with 65 within 30%. DD-PBE0's was 7%, r²SCAN's 10% and PBEsol's 19%. HSE06's median error in 16 measured quadrupole couplings' sizes was 8%, and 58 of 71 centres had the point group of their source's model. Signs weren't checked, and many of the measured values were read from abstracts or from others' tables. Another 8 measured centres have no finished calculation.", "known_error": "In tests in HSE06 on a few centres, the largest coupling of the atom with the most spin changed by up to 7% in a cell twice as large (5 centres, in SiC, AlN, Si₃N₄ and HfO₂), by up to 3% with a higher cutoff and finer grids (9 centres), and by under 1% when relaxed further (10). In the first two of those tests, weaker couplings changed by up to 11% and 6%. All of those were at the Γ point. For five more centres in smaller cells of InGaZnO₄, In₂O₃ and ZnO, three of them at a mean-value point, the higher cutoff and finer grids changed none by over 4%. In narrower gaps the spin reaches further, and the errors are larger: for Se⁺ in Si, in PBEsol, 512 sites on a mesh changed the nearest Si's coupling by about 20%, and a weaker one by over a factor of two. Each PAW file was tested on a few small radicals or free ions, against all-electron X2C in PySCF in the same functional, with the coupling's operator by our own code. Each isotope below has VASP's error in a for the worst test with s-like spin, and for the worst with pure p or d spin, whose a comes from polarisation alone, where there was such a test. Those errors are percentages of the all-electron HSE06 value, and a positive one lies on the side away from zero. With p or d spin, much of r²SCAN's and PBEsol's difference from HSE06 in a is this error in the core's treatment, so b and the atoms' spins compare the functionals more fairly. The field gradients weren't tested in that way. Quadrupole couplings of B, Zn, Ga, Ge and In may be somewhat off. Searching 61 defects again, with three times the random moves, found a lower state at 7 of their 183 stable charges (4%).", "definitions": "Couplings are for H = S·A·I, with the state's whole spin S, and include the sign of the isotope's magnetic moment. The isotropic part a is the contact term. The axial part b is half of the dipolar principal value of largest size, so an axial tensor has a + 2b along its axis and a − b across it. At g = 2, 28.0 MHz splits a line by 1 mT. Vzz is the electric field gradient's principal value of largest size, and η is |Vxx − Vyy|/|Vzz|. In the methods other than HSE06, b and Vzz are from the principal values whose axes lie nearest to HSE06's. An atom's spin is the net spin, in electrons, of all the space that is nearer to it than to any other atom, so a vacancy's is shared among its neighbours. The parts by angular momentum are those within its PAW sphere, which misses much of a diffuse orbital and can take in some of a neighbour's. Places are in Å from the defect's middle. They and the axes are in the Cartesian frame of the primitive cell below. A small v is a vacancy.", "structure_in_HSE06": {"in_words": "One Ca lies on a 6-fold site of Ga, with 6 O at 2.15 to 2.31 Å. One Hf lies on a 6-fold site of Ga, with 6 O at 1.96 to 2.16 Å. Those two atoms are 3.15 Å apart.", "atoms_as_element_x_y_z_spin": ["Ca 0.00 -1.58 -0.01 0.00", "Hf 0.00 1.58 0.01 0.00", "O 0.46 0.19 -1.29 0.00", "O 0.36 3.18 -1.17 0.00", "O -2.01 1.53 -0.34 0.00", "O -0.11 0.14 1.54 0.00", "O 2.00 1.57 0.72 0.00", "O -2.11 -1.49 -0.39 0.00", "O -0.14 3.14 1.48 0.00", "O 2.09 -1.52 0.83 0.00", "O -0.10 -3.23 1.52 0.00", "O 0.43 -3.38 -1.35 0.84"]}, "spin_on_all_atoms_by_element": {"HSE06": {"Ca": 0.0, "Ga": -0.01, "Hf": 0.0, "O": 1.02}, "DD-PBE0": {"Ca": 0.0, "Ga": -0.01, "Hf": 0.0, "O": 1.01}, "r²SCAN": {"Ca": 0.0, "Ga": -0.02, "Hf": 0.0, "O": 1.02}, "PBEsol": {"Ca": 0.0, "Ga": -0.01, "Hf": 0.0, "O": 1.02}}, "isotopes": {"⁴³Ca": {"I": "7/2", "γ/2π_MHz/T": -2.869, "Q_barn": -0.0408, "natural_abundance_percent": 0.135, "tests_on_radicals": {"with s-like spin": {"all_electron_a_in_HSE06_MHz": -299, "VASP's_error_percent": {"HSE06": 2, "r²SCAN": 3, "PBEsol": 3}}, "VASP's_error_in_b_in_HSE06_percent": -3}}, "¹⁷⁷Hf": {"I": "7/2", "γ/2π_MHz/T": 1.728, "Q_barn": 3.37, "natural_abundance_percent": 18.6, "tests_on_radicals": {"with pure d spin": "none", "with s-like spin": {"all_electron_a_in_HSE06_MHz": 511, "VASP's_error_percent": {"HSE06": 10, "r²SCAN": 10, "PBEsol": 12}}, "VASP's_error_in_b_in_HSE06_percent": -7}}, "¹⁷O": {"I": "5/2", "γ/2π_MHz/T": -5.774, "Q_barn": -0.0256, "natural_abundance_percent": 0.038, "tests_on_radicals": {"with s-like spin": {"all_electron_a_in_HSE06_MHz": -275, "VASP's_error_percent": {"HSE06": 3, "r²SCAN": 15, "PBEsol": 6}}, "with pure p spin": {"all_electron_a_in_HSE06_MHz": -58.8, "VASP's_error_percent": {"HSE06": 5, "r²SCAN": 69, "PBEsol": 19}}, "VASP's_error_in_b_in_HSE06_percent": 2}}, "⁶⁹Ga": {"I": "3/2", "γ/2π_MHz/T": 10.248, "Q_barn": 0.171, "natural_abundance_percent": 60.108, "tests_on_radicals": {"with s-like spin": {"all_electron_a_in_HSE06_MHz": 1783, "VASP's_error_percent": {"HSE06": -1, "r²SCAN": -3, "PBEsol": 0}}, "with pure p spin": {"all_electron_a_in_HSE06_MHz": -310, "VASP's_error_percent": {"HSE06": 22, "r²SCAN": 31, "PBEsol": 5}}, "VASP's_error_in_b_in_HSE06_percent": -2}}}, "about_the_shells": "No symmetry was imposed on the runs. The approximate point group has those of the crystal's operations that keep the nearby atoms within 0.07 Å (0.2 Å in a flexible network, if its bonds match), and the main spins and their couplings within 15%, in HSE06 or on a mesh if one was run. Spins and tensors are averaged over it, since the supercell and its k-point often have less symmetry than the defect. Where they split like nuclei by more than that, the group found is too low. A shell is the nuclei of one element that lie about as far from the defect's middle and whose principal values match within about 5% of the largest, by symmetry or by chance. Its values are their mean, and its place, neighbours and axis are those of one of them. Only the defect's own atoms, those with the most spin and the most strongly coupled are given, and none that lies nearly as close to the defect's image in the next cell. The values are for one frozen structure, whose spin can be gathered on fewer atoms than ESR finds. A real centre that hops or tunnels between like distortions shows their average, and one on another of the host's sites may differ.", "approximate_point_group": "C1", "shells": [{"nucleus": "⁴³Ca", "count": 1, "role": "the defect's own", "place_Å": "0.00 -1.58 -0.01", "from_the_nearest_atom_with_the_most_spin_Å": 2.29, "neighbours": "6 O at 2.15 to 2.31 Å", "spin_on_each_atom": {"HSE06": -0.001, "DD-PBE0": -0.001, "r²SCAN": -0.003, "PBEsol": -0.002}, "spin_in_its_sphere_in_HSE06": {"s": -0.001, "d": -0.001}, "isotropic_a_MHz": {"HSE06": 2.31, "DD-PBE0": 2.29, "r²SCAN": 2.76, "PBEsol": 2.16}, "axial_b_MHz": {"HSE06": -0.43, "DD-PBE0": -0.44, "r²SCAN": -0.29, "PBEsol": -0.16}, "principal_values_in_HSE06_MHz": [2.77, 2.71, 1.45], "axis_of_b_in_HSE06": "0.21 0.82 0.53", "quadrupole_coupling_eQVzz/h_MHz": {"HSE06": -3.63, "DD-PBE0": -3.67, "r²SCAN": -3.33, "PBEsol": -2.91}, "η_in_HSE06": 0.69}, {"nucleus": "¹⁷⁷Hf", "count": 1, "role": "the defect's own", "place_Å": "0.00 1.58 0.01", "from_the_nearest_atom_with_the_most_spin_Å": 5.16, "neighbours": "6 O at 1.96 to 2.16 Å", "spin_on_each_atom": {"HSE06": 0.0, "DD-PBE0": 0.0, "r²SCAN": 0.0, "PBEsol": 0.0}, "isotropic_a_MHz": {"HSE06": -0.05, "DD-PBE0": -0.01, "r²SCAN": -0.14, "PBEsol": -0.23}, "axial_b_MHz": {"HSE06": 0.02, "DD-PBE0": 0.02, "r²SCAN": 0.01, "PBEsol": -0.01}, "principal_values_in_HSE06_MHz": [-0.07, -0.07, -0.02]}, {"nucleus": "¹⁷O", "count": 1, "role": "the one with the most spin in HSE06", "place_Å": "0.43 -3.38 -1.35", "neighbours": "2 Ga at 1.91 to 2.07 Å and 1 Ca at 2.29 Å", "spin_on_each_atom": {"HSE06": 0.845, "DD-PBE0": 0.857, "r²SCAN": 0.707, "PBEsol": 0.521}, "spin_in_its_sphere_in_HSE06": {"s": 0.013, "p": 0.673}, "isotropic_a_MHz": {"HSE06": -55.1, "DD-PBE0": -56.6, "r²SCAN": -90.8, "PBEsol": -24.6}, "core's_part_of_a_in_HSE06_MHz": 106, "axial_b_MHz": {"HSE06": -125, "DD-PBE0": -127, "r²SCAN": -106, "PBEsol": -76.2}, "principal_values_in_HSE06_MHz": [-306, 71.7, 68.5], "axis_of_b_in_HSE06": "0.99 -0.03 -0.11", "quadrupole_coupling_eQVzz/h_MHz": {"HSE06": -14.1, "DD-PBE0": -14.3, "r²SCAN": -11.3, "PBEsol": -7.03}, "η_in_HSE06": 0.59}, {"nucleus": "⁶⁹Ga", "count": 1, "place_Å": "-0.15 -3.08 -3.15", "from_the_nearest_atom_with_the_most_spin_Å": 1.91, "neighbours": "4 O at 1.80 to 1.91 Å", "spin_on_each_atom": {"HSE06": -0.005, "DD-PBE0": -0.005, "r²SCAN": -0.006, "PBEsol": -0.003}, "spin_in_its_sphere_in_HSE06": {"s": -0.004, "p": -0.009, "d": 0.005}, "isotropic_a_MHz": {"HSE06": -73.2, "DD-PBE0": -72.5, "r²SCAN": -73.8, "PBEsol": -55.1}, "axial_b_MHz": {"HSE06": 1.84, "DD-PBE0": 1.89, "r²SCAN": 1.45, "PBEsol": 1.5}, "principal_values_in_HSE06_MHz": [-76.0, -74.0, -69.5], "axis_of_b_in_HSE06": "-0.43 0.03 0.90", "quadrupole_coupling_eQVzz/h_MHz": {"HSE06": 37.1, "DD-PBE0": 37.5, "r²SCAN": 32.7, "PBEsol": 28.5}, "η_in_HSE06": 0.3}, {"nucleus": "⁶⁹Ga", "count": 1, "place_Å": "0.02 -4.71 0.18", "from_the_nearest_atom_with_the_most_spin_Å": 2.07, "neighbours": "6 O at 1.93 to 2.07 Å", "spin_on_each_atom": {"HSE06": -0.005, "DD-PBE0": -0.005, "r²SCAN": -0.006, "PBEsol": -0.004}, "spin_in_its_sphere_in_HSE06": {"s": -0.003, "p": -0.005}, "isotropic_a_MHz": {"HSE06": -43.9, "DD-PBE0": -43.2, "r²SCAN": -43.6, "PBEsol": -36.6}, "axial_b_MHz": {"HSE06": -0.61, "DD-PBE0": -0.6, "r²SCAN": -0.63, "PBEsol": -0.35}, "principal_values_in_HSE06_MHz": [-45.1, -43.8, -42.8], "quadrupole_coupling_eQVzz/h_MHz": {"HSE06": 14.9, "DD-PBE0": 15.2, "r²SCAN": 12.5, "PBEsol": 10.1}, "η_in_HSE06": 0.63}, {"nucleus": "¹⁷O", "count": 1, "place_Å": "2.76 -4.51 -2.32", "from_the_nearest_atom_with_the_most_spin_Å": 2.77, "neighbours": "3 Ga at 1.84 to 1.97 Å", "spin_on_each_atom": {"HSE06": 0.066, "DD-PBE0": 0.06, "r²SCAN": 0.106, "PBEsol": 0.12}, "spin_in_its_sphere_in_HSE06": {"s": 0.002, "p": 0.06}, "isotropic_a_MHz": {"HSE06": -14.4, "DD-PBE0": -14.2, "r²SCAN": -20.4, "PBEsol": -11.9}, "core's_part_of_a_in_HSE06_MHz": 9.79, "axial_b_MHz": {"HSE06": -11.8, "DD-PBE0": -10.9, "r²SCAN": -17.7, "PBEsol": -18.8}, "principal_values_in_HSE06_MHz": [-37.9, -2.74, -2.46], "axis_of_b_in_HSE06": "0.90 -0.32 -0.28", "quadrupole_coupling_eQVzz/h_MHz": {"HSE06": 4.17, "DD-PBE0": 4.25, "r²SCAN": 3.35, "PBEsol": 3.13}, "η_in_HSE06": 0.49}, {"nucleus": "¹⁷O", "count": 1, "place_Å": "-1.85 -4.52 -0.33", "from_the_nearest_atom_with_the_most_spin_Å": 2.75, "neighbours": "3 Ga at 1.86 to 1.95 Å", "spin_on_each_atom": {"HSE06": 0.042, "DD-PBE0": 0.04, "r²SCAN": 0.061, "PBEsol": 0.071}, "spin_in_its_sphere_in_HSE06": {"s": 0.001, "p": 0.039}, "isotropic_a_MHz": {"HSE06": -8.83, "DD-PBE0": -9.02, "r²SCAN": -10.4, "PBEsol": -5.81}, "core's_part_of_a_in_HSE06_MHz": 6.32, "axial_b_MHz": {"HSE06": -7.89, "DD-PBE0": -7.54, "r²SCAN": -10.7, "PBEsol": -11.4}, "principal_values_in_HSE06_MHz": [-24.6, -1.1, -0.77], "axis_of_b_in_HSE06": "0.73 0.38 -0.57", "quadrupole_coupling_eQVzz/h_MHz": {"HSE06": 6.72, "DD-PBE0": 6.74, "r²SCAN": 6.21, "PBEsol": 5.91}, "η_in_HSE06": 0.14}, {"nucleus": "⁶⁹Ga", "count": 1, "place_Å": "3.12 -6.05 -3.49", "from_the_nearest_atom_with_the_most_spin_Å": 4.35, "neighbours": "6 O at 1.94 to 2.08 Å", "spin_on_each_atom": {"HSE06": 0.0, "DD-PBE0": 0.0, "r²SCAN": 0.0, "PBEsol": 0.0}, "spin_in_its_sphere_in_HSE06": {"d": 0.001}, "isotropic_a_MHz": {"HSE06": -9.55, "DD-PBE0": -8.71, "r²SCAN": -15.2, "PBEsol": -12.3}, "axial_b_MHz": {"HSE06": 0.79, "DD-PBE0": 0.76, "r²SCAN": 0.87, "PBEsol": 0.8}, "principal_values_in_HSE06_MHz": [-10.5, -10.2, -7.97], "axis_of_b_in_HSE06": "-0.14 0.79 0.60", "quadrupole_coupling_eQVzz/h_MHz": {"HSE06": 12.0, "DD-PBE0": 12.1, "r²SCAN": 11.7, "PBEsol": 11.6}, "η_in_HSE06": 0.27}], "agreement_between_methods": {"about": "Each is against HSE06. The overlap is 1 − Σ|s − s′|/Σ(|s| + |s′|) over all atoms, and is 1 where their spins are the same. The counts and the mean are over the shells above that have a principal value of 5 MHz or more in HSE06, and the mean is of the changes' sizes, in the principal value whose axis lies nearest to that of HSE06's largest. DD-PBE0 has nearly HSE06's share of exact exchange in this host, so their agreement is little test.", "DD-PBE0": {"overlap_of_the_atoms'_spins": 0.99, "shells_with_the_same_sign_of_a": "6 of 6", "same_strongest_shell": true, "mean_change_in_the_largest_principal_value_percent": 3}, "r²SCAN": {"overlap_of_the_atoms'_spins": 0.86, "shells_with_the_same_sign_of_a": "6 of 6", "same_strongest_shell": true, "mean_change_in_the_largest_principal_value_percent": 22}, "PBEsol": {"overlap_of_the_atoms'_spins": 0.68, "shells_with_the_same_sign_of_a": "6 of 6", "same_strongest_shell": true, "mean_change_in_the_largest_principal_value_percent": 26}}, "host_crystal": {"space_group": "C2/m", "primitive_cell_Å": ["0.0000 3.0398 0.0000", "-1.3888 0.0000 5.6410", "6.1283 -1.5199 0.0022"], "supercell_matrix": [[-2, -2, -1], [-4, 1, 0], [1, -1, -2]], "nearest_image_Å": 12.6}, "run_times": ["a rough start in PBEsol or PBEsol+U, an HSE06 relaxation, and the couplings in HSE06 and then in the three other methods, in VASP (170 atoms): 9,152 s on 32 vCPUs (AMD EPYC)."]}